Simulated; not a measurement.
{"formula": "Ni3Co3S8", "space_group": "R-3m", "property": "band gap", "method": {"name": "HSE06, without phonons or spin–orbit coupling", "program": "dft", "known_error": "In our tests HSE06 left no gap in two magnets that are measured to have one of about 1 eV or more."}, "notes": ["The calculation keeps the crystal's symmetry, so it could miss a gap that needs orbitals or charges to order, or atoms to pair.", "The remaining notes are on the crystal's structure and ground state.", "Without a U, r²SCAN can turn an insulating sulfide or selenide with moments into a metal, as r²SCAN did GaV₄S₈ in our tests, though most such metals had no gap in HSE06 either.", "r²SCAN can give a metal moments that are too large, or that the real one lacks, and can choose the wrong order."], "caution": "The crystal's structure or ground state is in some doubt; see the notes after the results.", "values": {"band_gap_eV": 0.0}, "structure": {"cell": {"a": 6.699, "c": 16.427}, "sites": [["Ni", "9d", 0.5, 0, 0.5], ["Co", "3a", 0, 0, 0], ["Co", "6c", 0, 0, 0.3732], ["S", "6c", 0, 0, 0.2418], ["S", "18h", 0.1536, 0.8464, 0.0847]], "relaxed_in": "r²SCAN", "starting_structure": "a calculated one from the Materials Project"}, "ground_state": {"method": "r²SCAN", "program": "dft", "energy_above_hull_meV_per_atom": 41, "band_gap_eV": 0.0, "magnetic_order": "ferrimagnetic"}, "notes_on_the_results": {"notes": ["Neither spin has a gap at the Fermi level in HSE06.", "The remaining notes are on the crystal's structure and ground state.", "The crystal lies 41 meV per atom above another structure of this formula, one from Alexandria in space group R-3m too but with its atoms arranged differently."]}, "run_times": {"this_property": ["HSE06 single point with band energies, 2 runs (14 atoms, 4×4×4 k-mesh, bands at 7 k-points, spin-polarised): 73 to 79 s each on 16 vCPUs (Intel Xeon).", "PBEsol+U single point, 6 runs (14 atoms, 16 k-points, spin-polarised): 7 to 18 s each on 4 vCPUs (Intel Xeon), summing to 78 s.", "PBEsol+U search for the lowest filling of the orbitals (14 atoms, 16 k-points, spin-polarised, light settings): 21 s on 4 vCPUs (Intel Xeon).", "Together these used 47 vCPU-minutes."]}}